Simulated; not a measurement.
{"formula": "Nd3MnGaS7", "space_group": "P6_3", "property": "phonon spectrum", "method": {"name": "harmonic phonons by finite displacements in r²SCAN", "program": "Our DFT code for the forces and phonopy 4.13 for the interpolation, with our own scripts for the force constants and sums", "known_error": "In our tests of r²SCAN on magnetic insulators, mostly with a U, the highest optical frequency at Γ, without any longitudinal shift, was typically 1% from the measured one and at worst 35% (17 crystals), and the entropy, which lacks the spins' part, up to 22% too low (4)."}, "notes": ["The force constants are from frozen waves at 4 distinct wavevectors, on a superlattice that is at least 12 Å across.", "The LO–TO splitting is from Born charges and ε∞ found by perturbation theory in our DFT code with PBEsol+U, on the crystal as relaxed in PBEsol+U, with a U of 3.9 eV on Mn, so the longitudinal modes and the highest frequency are less sure than the rest.", "The optical frequencies at Γ are without the shift of the longitudinal modes.", "The sums over the modes are given whether or not the crystal survives to each temperature, and leave out anharmonicity, thermal expansion and the spins' part.", "The sums also lack the part of the 4f electrons that are held in the core.", "An instability between the calculated wavevectors could be missed, as could a weak one to a uniform strain.", "The Debye temperature is that of a Debye spectrum with the same mean frequency, and can lie far from the usual one, which rests on the sound waves.", "The dispersion's lines are in the reciprocal axes of the conventional cell, and run from Γ up to the wave that doubles the primitive cell. A point with * is interpolated, which is least sure for the lowest branches, and can make a real mode imaginary. At ζ = 0 the longitudinal modes have their shift for that direction.", "Our tests of these vibrations against measurement had no crystal with a partly filled 4f shell in the core.", "The remaining notes are on the crystal's structure and ground state.", "Nd is calculated as trivalent, with its 4f electrons held in the core, so their moment and levels are left out. Its PAW file is pslibrary's, regenerated with an added f projector that was set by agreement with VASP.", "r²SCAN can choose the wrong magnetic order, or give one to a crystal that really has none."], "caution": "The crystal's structure or ground state is in some doubt; see the notes after the results.", "structure": {"cell": {"a": 10.011, "c": 6.154}, "sites": [["Nd", "6c", 0.1483, 0.3772, 0], ["Mn", "2a", 0, 0, 0.3019], ["Ga", "2b", "1/3", "2/3", 0.4212], ["S", "2b", "1/3", "2/3", 0.7854], ["S", "6c", 0.0963, 0.2375, 0.5658], ["S", "6c", 0.0953, 0.5754, 0.2711]], "relaxed_in": "r²SCAN", "starting_structure": "a calculated one from the Materials Project"}, "values": {"has_imaginary_modes": false, "highest_frequency_cm-1": 392, "optical_frequencies_at_gamma_cm-1": [50, 75, 75, 77, 77, 77, 82, 82, 84, 87, 90, 90, 98, 98, 112, 112, 115, 115, 128, 128, 133, 137, 137, 145, 152, 162, 167, 175, 175, 180, 187, 188, 188, 199, 201, 201, 201, 201, 217, 217, 217, 223, 223, 231, 231, 233, 233, 240, 241, 250, 253, 253, 255, 255, 260, 273, 276, 276, 278, 292, 292, 339, 339, 344, 346, 349, 349, 381, 382], "highest_longitudinal_frequency_at_gamma_cm-1": 392, "frequencies_at_zone_boundary_cm-1": {"M": [42, 44, 50, 51, 68, 70, 73, 74, 78, 79, 86, 87, 88, 92, 93, 95, 97, 100, 112, 115, 116, 121, 127, 132, 137, 143, 148, 154, 158, 162, 173, 174, 181, 190, 191, 194, 199, 199, 199, 204, 211, 216, 218, 222, 223, 227, 228, 230, 233, 236, 240, 246, 249, 254, 255, 255, 265, 272, 272, 276, 284, 292, 292, 296, 339, 344, 345, 349, 352, 354, 382, 382], "L": [53, 53, 59, 59, 68, 68, 71, 71, 77, 77, 81, 81, 89, 89, 100, 100, 106, 106, 117, 117, 123, 123, 128, 128, 134, 134, 143, 143, 169, 169, 180, 180, 189, 189, 194, 194, 198, 198, 201, 201, 209, 209, 213, 213, 221, 221, 227, 227, 232, 232, 239, 239, 256, 256, 258, 258, 267, 267, 276, 276, 283, 283, 290, 290, 342, 342, 344, 344, 348, 348, 386, 386], "A": [54, 54, 54, 54, 68, 68, 69, 69, 69, 69, 92, 92, 93, 93, 94, 94, 108, 108, 116, 116, 117, 117, 134, 134, 136, 136, 136, 136, 173, 173, 179, 179, 186, 186, 190, 190, 198, 198, 204, 204, 209, 209, 212, 212, 223, 223, 233, 233, 236, 236, 240, 240, 254, 254, 259, 259, 267, 267, 278, 278, 279, 279, 288, 288, 341, 341, 345, 345, 347, 347, 387, 387]}, "dispersion_cm-1": {"(ζ, 0, 0)": {"ζ = 0": [0, 0, 0, 50, 75, 75, 77, 77, 77, 82, 82, 84, 87, 90, 91, 98, 98, 112, 114, 115, 115, 128, 128, 133, 137, 142, 145, 152, 163, 167, 175, 179, 180, 187, 188, 188, 199, 201, 201, 201, 212, 217, 217, 223, 223, 231, 231, 231, 233, 236, 240, 241, 250, 253, 255, 255, 260, 273, 276, 276, 278, 291, 292, 294, 339, 344, 346, 349, 349, 352, 381, 382], "ζ = 1/4*": [26, 27, 41, 53, 69, 72, 74, 74, 78, 79, 84, 86, 88, 92, 93, 97, 97, 111, 113, 114, 116, 124, 127, 134, 137, 141, 149, 151, 162, 162, 174, 177, 181, 187, 189, 193, 198, 199, 202, 203, 211, 217, 218, 222, 223, 228, 229, 232, 234, 236, 239, 245, 249, 251, 255, 258, 261, 272, 273, 276, 282, 291, 292, 295, 339, 345, 345, 349, 351, 353, 381, 382], "ζ = 1/2": [42, 44, 50, 51, 68, 70, 73, 74, 78, 79, 86, 87, 88, 92, 93, 95, 97, 100, 112, 115, 116, 121, 127, 132, 137, 143, 148, 154, 158, 162, 173, 174, 181, 190, 191, 194, 199, 199, 199, 204, 211, 216, 218, 222, 223, 227, 228, 230, 233, 236, 240, 246, 249, 254, 255, 255, 265, 272, 272, 276, 284, 292, 292, 296, 339, 344, 345, 349, 352, 354, 382, 382]}, "(ζ, ζ, 0)": {"ζ = 0": [0, 0, 0, 50, 75, 75, 77, 77, 77, 82, 82, 84, 87, 90, 91, 98, 98, 112, 114, 115, 115, 128, 128, 133, 137, 142, 145, 152, 163, 167, 175, 179, 180, 187, 188, 188, 199, 201, 201, 201, 212, 217, 217, 223, 223, 231, 231, 231, 233, 236, 240, 241, 250, 253, 255, 255, 260, 273, 276, 276, 278, 291, 292, 294, 339, 344, 346, 349, 349, 352, 381, 382], "ζ = 1/3*": [44, 55, 55, 55, 60, 60, 72, 72, 79, 83, 83, 89, 91, 93, 93, 94, 102, 104, 104, 115, 115, 118, 129, 129, 138, 145, 145, 157, 158, 158, 174, 177, 177, 191, 191, 196, 196, 197, 204, 204, 210, 219, 219, 219, 225, 227, 227, 229, 234, 234, 236, 249, 251, 251, 255, 255, 265, 271, 273, 281, 281, 292, 292, 296, 339, 345, 345, 352, 352, 352, 382, 382], "ζ = 1/2": [42, 44, 50, 51, 68, 70, 73, 74, 78, 79, 86, 87, 88, 92, 93, 95, 97, 100, 112, 115, 116, 121, 127, 132, 137, 143, 148, 154, 158, 162, 173, 174, 181, 190, 191, 194, 199, 199, 199, 204, 211, 216, 218, 222, 223, 227, 228, 230, 233, 236, 240, 246, 249, 254, 255, 255, 265, 272, 272, 276, 284, 292, 292, 296, 339, 344, 345, 349, 352, 354, 382, 382]}, "(0, 0, ζ)": {"ζ = 0": [0, 0, 0, 51, 75, 75, 77, 77, 77, 82, 82, 84, 88, 90, 90, 98, 98, 112, 112, 115, 115, 128, 128, 133, 137, 137, 145, 163, 164, 175, 175, 180, 187, 188, 188, 190, 201, 201, 201, 201, 209, 217, 217, 220, 223, 223, 231, 231, 233, 233, 240, 250, 253, 253, 255, 255, 260, 261, 276, 276, 278, 287, 292, 292, 339, 339, 345, 346, 349, 349, 382, 392], "ζ = 1/4*": [36, 37, 57, 59, 64, 64, 65, 71, 76, 80, 83, 84, 91, 92, 95, 97, 102, 112, 114, 115, 118, 125, 132, 134, 135, 135, 135, 161, 164, 170, 173, 180, 187, 190, 191, 196, 200, 200, 200, 204, 209, 213, 214, 215, 218, 225, 226, 229, 235, 236, 242, 247, 253, 255, 255, 257, 263, 264, 274, 279, 282, 285, 288, 289, 338, 342, 346, 346, 346, 348, 384, 390], "ζ = 1/2": [54, 54, 54, 54, 68, 68, 69, 69, 69, 69, 92, 92, 93, 93, 94, 94, 108, 108, 116, 116, 117, 117, 134, 134, 136, 136, 136, 136, 173, 173, 179, 179, 186, 186, 190, 190, 198, 198, 204, 204, 209, 209, 212, 212, 223, 223, 233, 233, 236, 236, 240, 240, 254, 254, 259, 259, 267, 267, 278, 278, 279, 279, 288, 288, 341, 341, 345, 345, 347, 347, 387, 387]}}, "density_of_states": {"bin_width_cm-1": 20, "percent_of_modes": [0, 1, 5, 8, 9, 7, 7, 3, 5, 9, 8, 9, 7, 6, 6, 0, 1, 7, 0, 3]}, "mean_frequency_cm-1": 191, "mean_frequency_by_element_cm-1": {"Nd": 105, "Mn": 144, "Ga": 187, "S": 235}, "debye_temperature_of_the_mean_frequency_K": 366, "widest_gap_cm-1": 42, "branch_groups": [{"branches": 64, "range_cm-1": [0, 296], "kinetic_energy_percent": {"S": 56, "Nd": 28}}, {"branches": 6, "range_cm-1": [338, 354], "kinetic_energy_percent": {"S": 82, "Ga": 17}}, {"branches": 2, "range_cm-1": [381, 392], "kinetic_energy_percent": {"S": 77, "Ga": 23}}], "zero_point_energy_meV_per_atom": 35.5, "vibrational_free_energy_meV_per_atom": {"50 K": 35, "100 K": 31, "200 K": 14, "298 K": -14, "600 K": -141, "1000 K": -369}, "vibrational_entropy_J_per_K_mol_atoms": {"50 K": 3.3, "100 K": 10.3, "200 K": 22.7, "298 K": 31.5, "600 K": 48.2, "1000 K": 60.7}, "isochoric_heat_capacity_J_per_K_mol_atoms": {"50 K": 6.4, "100 K": 14.2, "200 K": 20.9, "298 K": 23.0, "600 K": 24.4, "1000 K": 24.8}, "isochoric_specific_heat_at_298_K_J_per_g_K": 0.352, "mean_on_site_force_constant_N_per_m": {"Nd": 117, "Mn": 75, "Ga": 193, "S": 114}, "rms_displacement_along_one_axis_at_298_K_Å": {"Nd": 0.092, "Mn": 0.101, "Ga": 0.091, "S": 0.092}, "rms_displacement_along_one_axis_at_0_K_Å": {"Nd": 0.037, "Mn": 0.05, "Ga": 0.043, "S": 0.051}, "rms_displacement_by_axis_at_298_K_Å": {"Nd": {"c": 0.097, "perpendicular to c": 0.089}, "Mn": {"c": 0.098, "perpendicular to c": 0.103}, "Ga": {"c": 0.08, "perpendicular to c": 0.096}, "S": {"c": 0.093, "perpendicular to c": 0.091}}}, "ground_state": {"method": "r²SCAN", "program": "our DFT code", "energy_above_hull_meV_per_atom": 0, "magnetic_order_without_4f_moments": "antiferromagnetic"}, "notes_on_the_results": {"notes": ["The zone's boundary is listed only where a wave doubles the cell. The softest mode there has 72% of its kinetic energy on Nd and 20% on S, and moves the atoms mostly perpendicular to c. Nd moves furthest.", "The forces are those of its calculated antiferromagnetic order at 0 K.", "The remaining notes are on the crystal's structure and ground state.", "Without a U, the gap in r²SCAN of a compound with moments on an open d shell can be several times too narrow."]}, "run_times": {"this_property": ["Our DFT code, r²SCAN single point, 109 runs (spin-polarised): from 41 s (24 atoms, 72 k-points) to 6.1 min (48 atoms, 36 k-points) on 16 vCPUs, summing to 5.3 h.", "Our DFT code, PBEsol+U single point (24 atoms, 36 k-points, spin-polarised): 65 s on 4 vCPUs (AMD EPYC).", "Our DFT code, PBEsol+U single point (24 atoms, 96 k-points, spin-polarised): 33 s on 16 vCPUs (AMD EPYC).", "Our DFT code, PBEsol+U relaxation (24 atoms, 36 k-points, spin-polarised, 8 steps): 2.4 min on 16 vCPUs (AMD EPYC).", "Our DFT code, PBEsol+U single point with band energies, 3 runs (24 atoms, 96 k-points, spin-polarised): from 88 s (bands at 51 k-points) to 1.9 min (bands at 98 k-points) on 16 vCPUs (AMD EPYC), summing to 4.9 min.", "Our DFT code, PBEsol+U DFPT permittivity and Born charges with their ground state (24 atoms, 45 k-points, 288-point k-mesh for the field's response in a reduced basis, spin-polarised): 6.4 min on 32 vCPUs (Intel Xeon).", "phonopy, phonon spectrum and thermal properties from given force constants (24 atoms): 12 s on 4 vCPUs (Intel Xeon).", "phonopy, phonon density of states from given force constants (24 atoms): 5 s on 4 vCPUs (Intel Xeon).", "phonopy, phonon dispersion from given force constants (24 atoms): 3 s on 4 vCPUs (Intel Xeon).", "Together these used 90 vCPU-hours."]}}